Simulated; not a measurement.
{"material": "amorphous B₅₇Si₂₃Al₂₀ oxide", "family": "silicate glasses and oxynitrides", "design": {"base": "B", "second": "Si", "second_percent": 23, "third": "Al", "third_percent": 20, "fourth": null, "fourth_percent": 0, "nitrogen": 0}, "nominal_atomic_percent": {"Al": 7.65, "B": 21.8, "O": 61.76, "Si": 8.8}, "method": "One cell of this glass, which learned potentials quenched from the melt and DFT then relaxed. One cell's values scatter about the glass's. Springs kept the hot anions from pairing. So fast a quench leaves more disorder than a real glass has, and the composition may really crystallise or unmix. VASP then calculated the cells in r²SCAN+rVV10 at one k-point, without spin. A cell counts as relaxed if no force is over 0.15 eV/Å. A learned potential proposes how the ions follow a strain or a field, and directions in which it slides are pinned. That can leave one cell's modulus a fifth too high. The moduli are Voigt's averages, an upper bound. Neighbours are counted within 1.32 times the cation's usual distance to its three nearest anions, and their means are over the cations. The mean bond length averages each kind of bond's median. The formation energy is from the elements' crystals and molecules, whose runs had their own cutoff and k-meshes, with no correction. The electrons' responses are plain r²SCAN's. The spectrum is of independent electrons on a finer mesh, with the empty bands raised by HSE06's shift. Tauc's line is fitted where α is 30,000 to 200,000 per cm, and no gap is given where it ends well below the cells' lowest transitions. The index is at 633 nm, from ε∞ in a finite field, with that spectrum's dispersion.", "check_against_measurements": {"summary": "Against measurements on dense films and bulk glasses of oxides and oxynitrides, this method's mean error, and its root-mean-square error in a change, were: density 1% low and 5% (45 cases); Young's modulus 18% low and 21% (29 cases); index 1% high and 3% (34 cases); dielectric constant κ 3% low and 37% (76 cases); Tauc gap 13% low and 23% (31 cases, and 1 with no value). Over amorphous materials of all sorts, they were 1% high and 2% for 50 bond lengths, and 1% high and 13% for 53 coordination numbers. No formation energy or thermal conductivity was compared.", "properties": {"density": {"bar": "met", "least_change_taken_as_resolved": "12%"}, "Young's modulus": {"bar": "missed, with an error in a change of 21% (23% among films), against a bar of 11% and 64% for predicting no change", "least_change_taken_as_resolved": "26%"}, "refractive index": {"bar": "missed, with an error in a change of 4.1% among films, against a bar of 3.5% and 19% for predicting no change", "least_change_taken_as_resolved": "7%"}, "dielectric constant κ": {"bar": "missed, with an error in a change of 37% (45% among films), against a bar of 15% and 90% for predicting no change", "least_change_taken_as_resolved": "57%"}, "Tauc gap": {"bar": "missed, with an error in a change of 23%, against a bar of 9% and 39% for predicting no change", "least_change_taken_as_resolved": "26%"}, "mean bond length": {"bar": "missed, with an error in a change of 2.7% among films, against a bar of 2% and 22% for predicting no change", "least_change_taken_as_resolved": "4%"}, "mean coordination number": {"bar": "missed, with an error in a change of 13% (15% among films), against a bar of 10% and 69% for predicting no change", "least_change_taken_as_resolved": "17%"}}}, "atoms_in_the_cell": {"Al": 8, "B": 22, "O": 63, "Si": 9}, "density_g_per_cm3": 2.112, "youngs_modulus_gpa": 50.884, "mean_coordination": 3.513, "mean_bond_length_angstrom": 1.528, "formation_energy_ev_per_atom": -2.733, "bulk_modulus_gpa": 37.242, "shear_modulus_gpa": 19.997, "failures": [], "structure_from_the_learned_potential": {"cubic_cell_side_angstrom": 11.061, "positions_angstrom": {"Al": [[9.864, 8.349, 8.755], [6.387, 3.838, 0.372], [8.619, 2.401, 10.458], [0.024, 0.361, 7.189], [6.437, 7.713, 2.322], [1.644, 4.697, 8.432], [6.147, 3.183, 6.704], [4.307, 10.944, 9.235]], "B": [[2.851, 1.584, 10.801], [9.528, 5.827, 9.973], [2.802, 10.75, 6.565], [3.437, 8.771, 7.663], [8.967, 9.598, 6.637], [6.999, 0.897, 8.832], [7.849, 2.299, 4.93], [5.939, 10.639, 2.699], [2.973, 9.22, 0.097], [10.925, 10.418, 9.99], [0.828, 0.803, 0.557], [10.769, 2.826, 8.038], [10.775, 3.938, 0.191], [2.619, 1.286, 2.039], [8.539, 2.155, 7.273], [8.0, 4.547, 8.809], [5.038, 5.673, 5.219], [8.022, 10.163, 1.413], [1.847, 9.078, 2.578], [5.226, 7.198, 7.067], [1.913, 7.116, 10.378], [7.006, 5.672, 6.716]], "O": [[1.299, 0.97, 1.851], [8.077, 6.147, 5.963], [8.488, 8.845, 5.575], [6.795, 9.689, 2.049], [10.973, 10.954, 0.236], [2.659, 8.24, 10.225], [7.543, 2.62, 1.039], [9.366, 2.542, 8.314], [3.214, 1.08, 3.248], [3.407, 1.715, 0.975], [6.342, 6.629, 7.541], [0.933, 4.038, 0.814], [3.64, 1.552, 9.611], [8.669, 9.336, 0.59], [4.559, 5.229, 4.055], [0.304, 2.098, 7.112], [7.288, 4.398, 7.639], [4.745, 2.865, 7.624], [7.281, 7.164, 0.895], [9.045, 5.403, 8.771], [3.024, 4.101, 9.193], [10.813, 7.52, 7.56], [4.666, 6.846, 5.844], [1.636, 6.596, 0.512], [8.795, 2.394, 5.963], [1.525, 10.892, 6.478], [9.717, 10.703, 6.385], [10.906, 0.129, 8.907], [1.615, 5.61, 6.942], [2.297, 8.209, 7.243], [6.547, 2.405, 5.202], [0.662, 5.794, 2.783], [2.461, 9.262, 1.36], [10.16, 5.167, 10.934], [7.27, 1.711, 7.655], [7.705, 3.947, 10.033], [7.807, 0.993, 9.895], [8.305, 2.17, 3.628], [3.403, 10.202, 7.831], [7.3, 7.416, 3.767], [3.739, 10.888, 5.582], [10.911, 9.065, 9.928], [6.175, 0.901, 2.604], [5.973, 4.9, 5.908], [10.155, 2.761, 0.078], [5.903, 0.146, 8.776], [9.23, 7.199, 10.159], [3.102, 5.003, 1.947], [5.253, 3.378, 10.271], [0.232, 3.813, 8.78], [9.788, 7.197, 1.686], [4.828, 7.1, 2.239], [0.701, 8.398, 2.782], [1.555, 1.38, 10.588], [9.912, 7.055, 4.282], [8.66, 9.2, 7.915], [4.635, 8.194, 7.822], [1.507, 6.464, 9.207], [3.8, 10.19, 10.704], [4.924, 10.099, 3.374], [5.72, 4.678, 1.695], [8.488, 0.323, 1.715], [2.393, 9.649, 3.694]], "Si": [[1.591, 5.34, 1.536], [4.564, 5.519, 2.446], [10.795, 7.121, 2.944], [7.63, 1.582, 2.3], [8.743, 7.714, 0.62], [3.536, 10.736, 3.981], [4.232, 3.089, 9.109], [8.425, 7.368, 4.926], [1.247, 7.029, 7.575]]}}, "structure_relaxed_by_dft": {"cubic_cell_side_angstrom": 11.046, "positions_angstrom": {"Al": [[9.833, 8.334, 8.752], [6.396, 3.84, 0.364], [8.613, 2.391, 10.421], [0.009, 0.36, 7.179], [6.432, 7.713, 2.315], [1.644, 4.708, 8.424], [6.139, 3.187, 6.68], [4.295, 10.939, 9.222]], "B": [[2.847, 1.586, 10.791], [9.529, 5.806, 9.949], [2.78, 10.733, 6.563], [3.416, 8.76, 7.675], [8.925, 9.59, 6.646], [6.984, 0.882, 8.809], [7.862, 2.307, 4.915], [5.945, 10.621, 2.701], [2.971, 9.22, 0.101], [10.908, 10.396, 9.983], [0.812, 0.809, 0.563], [10.755, 2.825, 8.05], [10.774, 3.91, 0.184], [2.603, 1.299, 2.051], [8.529, 2.155, 7.268], [7.998, 4.54, 8.787], [5.027, 5.684, 5.212], [8.027, 10.138, 1.411], [1.846, 9.063, 2.575], [5.221, 7.202, 7.077], [1.904, 7.113, 10.361], [6.998, 5.665, 6.711]], "O": [[1.281, 0.989, 1.857], [8.074, 6.133, 5.956], [8.459, 8.827, 5.582], [6.801, 9.666, 2.052], [10.948, 10.931, 0.244], [2.657, 8.235, 10.212], [7.538, 2.613, 1.024], [9.345, 2.547, 8.329], [3.205, 1.069, 3.254], [3.395, 1.728, 0.982], [6.339, 6.623, 7.547], [0.953, 4.019, 0.794], [3.643, 1.562, 9.6], [8.673, 9.31, 0.584], [4.549, 5.248, 4.044], [0.289, 2.094, 7.114], [7.278, 4.389, 7.623], [4.747, 2.858, 7.609], [7.271, 7.143, 0.892], [9.051, 5.387, 8.742], [3.028, 4.113, 9.172], [10.769, 7.519, 7.539], [4.665, 6.858, 5.846], [1.628, 6.581, 0.505], [8.798, 2.411, 5.964], [1.503, 10.874, 6.474], [9.664, 10.708, 6.4], [10.88, 0.124, 8.894], [1.591, 5.602, 6.925], [2.282, 8.198, 7.24], [6.557, 2.417, 5.179], [0.665, 5.769, 2.776], [2.458, 9.273, 1.36], [10.159, 5.144, 10.906], [7.26, 1.706, 7.635], [7.709, 3.95, 10.02], [7.789, 0.982, 9.877], [8.329, 2.155, 3.617], [3.375, 10.193, 7.838], [7.291, 7.401, 3.76], [3.725, 10.864, 5.587], [10.905, 9.039, 9.91], [6.185, 0.898, 2.597], [5.958, 4.9, 5.898], [10.141, 2.735, 0.083], [5.885, 0.134, 8.738], [9.217, 7.178, 10.14], [3.11, 4.997, 1.931], [5.262, 3.386, 10.247], [0.245, 3.807, 8.791], [9.78, 7.164, 1.677], [4.82, 7.109, 2.225], [0.702, 8.374, 2.764], [1.552, 1.367, 10.57], [9.904, 7.054, 4.278], [8.618, 9.191, 7.929], [4.615, 8.181, 7.84], [1.487, 6.465, 9.186], [3.798, 10.192, 10.689], [4.93, 10.085, 3.386], [5.729, 4.683, 1.687], [8.491, 0.317, 1.705], [2.401, 9.611, 3.7]], "Si": [[1.598, 5.322, 1.527], [4.567, 5.523, 2.434], [10.786, 7.098, 2.936], [7.639, 1.582, 2.287], [8.734, 7.689, 0.618], [3.534, 10.711, 3.983], [4.233, 3.092, 9.093], [8.414, 7.353, 4.919], [1.22, 7.025, 7.551]]}}, "run_times": ["melt and quench on the learned potential PET-MAD-S 1.6 (with VASP's single points, to correct its pressure), 6 runs (102 atoms): 5,648 to 7,483 s each on 4 vCPUs (AMD EPYC).", "r²SCAN+rVV10 relaxation in VASP, 6 runs (102 atoms): 296 to 433 s each on 16 vCPUs (AMD EPYC, Intel Xeon).", "r²SCAN response to a field in VASP, 4 runs (102 atoms): 824 to 3,553 s each on 16 vCPUs (AMD EPYC, Intel Xeon).", "r²SCAN+rVV10 force constants in VASP, 4 runs (102 atoms): 397 to 867 s each on 16 vCPUs (AMD EPYC).", "r²SCAN+rVV10 elastic constants in VASP, 6 runs (102 atoms): 820 to 1,122 s each on 16 vCPUs (AMD EPYC, Intel Xeon).", "HSE06 levels in VASP, 4 runs (102 atoms): 105 to 162 s each on 16 vCPUs (AMD EPYC).", "r²SCAN optical spectrum in VASP, 4 runs (102 atoms): 486 to 555 s each on 16 vCPUs (AMD EPYC).", "r²SCAN response to a field in VASP (again, by damped steps, as the Born charges had missed their sum rule), 2 runs (102 atoms): 1,137 to 1,705 s each on 16 vCPUs (AMD EPYC)."]}